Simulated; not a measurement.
{"series": "Re through sheets with one metal vacancy", "what_changes": "the sheet", "about": "These values are gathered from the members' own records, and the series may have further members that aren't given here. A pair of members is compared in the methods that have both. The methods disagree on it if two put it in opposite orders, each by more than any stated margin, and it's otherwise too close to tell if one is within that margin. Signs are counted likewise. A percentage is null where the mean size is within the margin. Agreement between methods doesn't show that they're right.", "quantities": [{"quantity": "the barrier for one neutral atom to pass through, from where it lands on the upper face (0 where it falls into the opening; a low one can hide a deep trap, as it leaves out the energy to get away), in eV", "methods_and_checks": ["Plane-wave PAW DFT in our DFT code, on a neutral, free-standing sheet. r²SCAN+rVV10 (in TaS₂ and NbS₂, rev-vdW-DF2) relaxed the minima and paths, which the learned potential PET-MAD-S 1.6 proposed, and the other functionals are single points at its structures. The barriers are unchecked, as we found no measured one for a metal's passage through a known opening. Against related measurements, mostly on supported sheets or bulk crystals, r²SCAN+rVV10 missed two of our marks. Taking a top under the free atom's energy plus 0.3 eV as passable, it gave 4 of 5 reported outcomes (3 of them inferred with DFT's help), but not the only one that was blocked, Au at bilayer silica. For K on graphene it gave a binding 46% (0.46 eV) stronger, and a height just over 7% lower, than those on graphite, against marks of 25% and 7%. It met our marks on 6 bond lengths in graphene's holes (1.2% off on average; 4 are EXAFS fits of N-doped carbon powders) and on adatoms' sites and magnetism (5 of 6 right, but not Co's site). The search can miss a lower path or minimum. A second one, with other random starts and twice the effort, moved 5 of 58 random cases' barriers by over 0.1 eV: one down by 0.4 eV (53%), and four up by 8 to 14%. Another learned potential led DFT to a barrier over 0.1 eV lower in 2 of 27 (by 4 to 5%), and to such a deeper minimum in 1 of 28 (by 7% of its binding). Cells about twice as large moved 10 barriers by 0.05 eV on average (1.5% of their mean, but 45% of the smallest), and their binding energies by up to 7%, though the cases that depend most on the k-mesh weren't among them. In 4 cases VASP, on the same structures, differed by up to 0.02 eV in the barrier (at most 8%) and up to 0.13 eV in the binding energy (29% of that one)."], "members": [{"member": "monolayer 1H-MoSe₂", "note": "From above the atom relaxes as far as it does from below, so no barrier was found on the way in. What holds it back is the depth of its minimum.", "r²SCAN+rVV10": 0.0}, {"member": "monolayer 1H-MoS₂", "note": "From above the atom relaxes as far as it does from below, so no barrier was found on the way in. What holds it back is the depth of its minimum. In r²SCAN+rVV10 the opening holds the atom 11.8 eV more tightly than the perfect sheet does, so getting away costs more than passing.", "r²SCAN+rVV10": 0.0}, {"member": "monolayer 1H-MoTe₂", "note": "A trap lies on the path, out of which the atom has to climb about 4.3 eV in r²SCAN+rVV10, more than the barrier from above. In r²SCAN+rVV10 the opening holds the atom 8.8 eV more tightly than the perfect sheet does, so getting away costs more than passing.", "r²SCAN+rVV10": 0.45, "HSE06+rVV10": 0.67, "rev-vdW-DF2": 0.41, "RPBE": 0.42}, {"member": "monolayer 1H-TaS₂", "note": "A trap lies on the path, out of which the atom has to climb about 6.0 eV in rev-vdW-DF2, more than the barrier from above. A negative barrier means that those single points put the top's structure under the landing's, so that they show no barrier at that structure. The top is a crossing of two electronic states, and not a smooth saddle. Other functionals would put that crossing elsewhere, so their single points there are probably too low.", "rev-vdW-DF2": 0.02, "r²SCAN+rVV10": -0.1, "RPBE": -0.09}, {"member": "monolayer 1H-WSe₂", "note": "From above the atom relaxes as far as it does from below, so no barrier was found on the way in. What holds it back is the depth of its minimum.", "r²SCAN+rVV10": 0.0}, {"member": "monolayer 1H-WS₂", "note": "From above the atom relaxes as far as it does from below, so no barrier was found on the way in. What holds it back is the depth of its minimum. In r²SCAN+rVV10 the opening holds the atom 11.7 eV more tightly than the perfect sheet does, so getting away costs more than passing.", "r²SCAN+rVV10": 0.0}, {"member": "monolayer 1T-PtSe₂", "note": "From above the atom relaxes as far as it does from below, so no barrier was found on the way in. What holds it back is the depth of its minimum. Another drop stopped further out, at a height of 1.4 Å and 2.8 eV higher in r²SCAN+rVV10, and the hop in from there wasn't climbed. From below, another drop stopped further out, at a height of -0.7 Å and 2.8 eV higher in r²SCAN+rVV10, and the hop in from there wasn't climbed. The finer k-mesh moved r²SCAN+rVV10's binding energy from 9.70 to 10.12 eV, so it probably depends on the cell's size too.", "r²SCAN+rVV10": 0.0}], "agreement": {"margin": 0.1, "all methods": {"on_each_member's_sign": {"agree": 1, "disagree": 0, "too_close_to_tell": 1}, "on_each_pair's_order": {"agree": 1, "disagree": 0}}, "rev-vdW-DF2 against r²SCAN+rVV10": {"on_each_member's_sign": {"agree": 1, "disagree": 0, "too_close_to_tell": 1}, "on_each_pair's_order": {"agree": 1, "disagree": 0}, "mean_difference": 0.04, "mean_absolute_difference_as_percent_of_the_mean_size": 29.1, "mean_absolute_difference_in_changes_between_members_as_percent_of_their_mean_size": 29.1}, "RPBE against r²SCAN+rVV10": {"on_each_member's_sign": {"agree": 1, "disagree": 0, "too_close_to_tell": 1}, "on_each_pair's_order": {"agree": 1, "disagree": 0}, "mean_difference": -0.01, "mean_absolute_difference_as_percent_of_the_mean_size": 7.3, "mean_absolute_difference_in_changes_between_members_as_percent_of_their_mean_size": 7.3}}}, {"quantity": "the atom's binding energy in the deepest minimum that was found at the opening with the sheet's atoms in their places, from the free atom (positive where it binds), in eV", "methods_and_checks": ["Plane-wave PAW DFT in our DFT code, on a neutral, free-standing sheet. r²SCAN+rVV10 (in TaS₂ and NbS₂, rev-vdW-DF2) relaxed the minima and paths, which the learned potential PET-MAD-S 1.6 proposed, and the other functionals are single points at its structures. The barriers are unchecked, as we found no measured one for a metal's passage through a known opening. Against related measurements, mostly on supported sheets or bulk crystals, r²SCAN+rVV10 missed two of our marks. Taking a top under the free atom's energy plus 0.3 eV as passable, it gave 4 of 5 reported outcomes (3 of them inferred with DFT's help), but not the only one that was blocked, Au at bilayer silica. For K on graphene it gave a binding 46% (0.46 eV) stronger, and a height just over 7% lower, than those on graphite, against marks of 25% and 7%. It met our marks on 6 bond lengths in graphene's holes (1.2% off on average; 4 are EXAFS fits of N-doped carbon powders) and on adatoms' sites and magnetism (5 of 6 right, but not Co's site). The search can miss a lower path or minimum. A second one, with other random starts and twice the effort, moved 5 of 58 random cases' barriers by over 0.1 eV: one down by 0.4 eV (53%), and four up by 8 to 14%. Another learned potential led DFT to a barrier over 0.1 eV lower in 2 of 27 (by 4 to 5%), and to such a deeper minimum in 1 of 28 (by 7% of its binding). Cells about twice as large moved 10 barriers by 0.05 eV on average (1.5% of their mean, but 45% of the smallest), and their binding energies by up to 7%, though the cases that depend most on the k-mesh weren't among them. In 4 cases VASP, on the same structures, differed by up to 0.02 eV in the barrier (at most 8%) and up to 0.13 eV in the binding energy (29% of that one)."], "members": [{"member": "monolayer 1H-MoSe₂", "r²SCAN+rVV10": 12.15, "HSE06+rVV10": 12.4, "rev-vdW-DF2": 12.04, "RPBE": 10.87}, {"member": "monolayer 1H-MoS₂", "r²SCAN+rVV10": 13.48, "HSE06+rVV10": 13.97, "rev-vdW-DF2": 13.24, "RPBE": 12.03}, {"member": "monolayer 1H-MoTe₂", "r²SCAN+rVV10": 10.25, "HSE06+rVV10": 10.25, "rev-vdW-DF2": 10.34, "RPBE": 9.23}, {"member": "monolayer 1H-TaS₂", "note": "The top is a crossing of two electronic states, and not a smooth saddle. Other functionals would put that crossing elsewhere, so their single points there are probably too low.", "rev-vdW-DF2": 12.7, "r²SCAN+rVV10": 12.84, "RPBE": 11.68}, {"member": "monolayer 1H-WSe₂", "r²SCAN+rVV10": 11.95, "HSE06+rVV10": 12.36, "rev-vdW-DF2": 11.75, "RPBE": 10.62}, {"member": "monolayer 1H-WS₂", "r²SCAN+rVV10": 12.82, "HSE06+rVV10": 13.22, "rev-vdW-DF2": 12.65, "RPBE": 11.42}, {"member": "monolayer 1T-PtSe₂", "note": "The finer k-mesh moved r²SCAN+rVV10's binding energy from 9.70 to 10.12 eV, so it probably depends on the cell's size too.", "r²SCAN+rVV10": 10.12, "HSE06+rVV10": 10.18, "rev-vdW-DF2": 9.28, "RPBE": 8.42}], "agreement": {"margin": 0.1, "all methods": {"on_each_member's_sign": {"agree": 7, "disagree": 0}, "on_each_pair's_order": {"agree": 18, "disagree": 0, "too_close_to_tell": 3}}, "rev-vdW-DF2 against r²SCAN+rVV10": {"on_each_member's_sign": {"agree": 7, "disagree": 0}, "on_each_pair's_order": {"agree": 20, "disagree": 0, "too_close_to_tell": 1}, "mean_difference": -0.23, "mean_absolute_difference_as_percent_of_the_mean_size": 2.1, "mean_absolute_difference_in_changes_between_members_as_percent_of_their_mean_size": 19.3}, "RPBE against r²SCAN+rVV10": {"on_each_member's_sign": {"agree": 7, "disagree": 0}, "on_each_pair's_order": {"agree": 20, "disagree": 0, "too_close_to_tell": 1}, "mean_difference": -1.33, "mean_absolute_difference_as_percent_of_the_mean_size": 11.2, "mean_absolute_difference_in_changes_between_members_as_percent_of_their_mean_size": 17.0}, "HSE06+rVV10 against r²SCAN+rVV10": {"on_each_member's_sign": {"agree": 6, "disagree": 0}, "on_each_pair's_order": {"agree": 13, "disagree": 0, "too_close_to_tell": 2}, "mean_difference": 0.268, "mean_absolute_difference_as_percent_of_the_mean_size": 2.3, "mean_absolute_difference_in_changes_between_members_as_percent_of_their_mean_size": 14.8}}}]}